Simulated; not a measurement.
{"formula": "TlUOBr4", "space_group": "C2/m", "property": "Bader charges", "method": {"name": "r²SCAN+rVV10, with Bader's analysis of the density", "program": "our DFT code", "known_error": "In our tests on over 100 crystals, our DFT code's and VASP's mean charges of an element differed by 0.01 e in the median, and by about 0.3 e at most, in perchlorates, where our DFT code's match a calculation with all the electrons."}, "notes": ["A Bader charge is not an oxidation state: in a salt it's usually smaller, and in an alloy it also counts how the atoms share the space.", "Our own script averages the atoms' charges, and gives any maximum of the density on a bond between two like atoms of a non-metal or metalloid to those atoms.", "The values leave out spin–orbit coupling.", "The remaining notes are on the crystal's structure and ground state.", "A partly filled 5f shell has several states in r²SCAN, and a calculation can end in one that is up to 0.1 eV per atom above the lowest, with another gap and another ranking of the magnetic orders.", "The ground state's moments on uranium are the spins alone, without the orbital moments that spin–orbit coupling brings. The real moments on uranium, and their order, may be quite different, or they may vanish.", "r²SCAN puts the filled 5f levels of uranium too high and the empty ones too low, so the real gap may be much wider than r²SCAN's, as it was by 1.5 to 2 eV in our tests of three dioxides.", "With spin–orbit coupling a gap in r²SCAN+rVV10 is usually too narrow, so it needn't be nearer the real one than the gap without.", "r²SCAN+rVV10 can choose the wrong magnetic order, or give one to a crystal that really has none."], "values": {"mean_charges_e": {"Tl": 0.71, "U": 2.53, "O": -1.09, "Br": -0.54}, "mean_basin_volumes_Å3": {"Tl": 30.4, "U": 17.6, "O": 15.8, "Br": 36.2}}, "structure": {"cell": {"a": 13.406, "b": 4.106, "c": 7.941, "beta": 107.49}, "sites": [["Tl", "2a", 0, 0, 0], ["U", "2d", 0, 0.5, 0.5], ["O", "2c", 0, 0, 0.5], ["Br", "4i", 0.3514, 0, 0.1764], ["Br", "4i", 0.3539, 0, 0.6767]], "relaxed_in": "r²SCAN+rVV10", "starting_structure": "a calculated one, made by putting other elements into a structure from the Materials Project or the Crystallography Open Database and relaxing it with the learned potential PET-OMat"}, "ground_state": {"method": "r²SCAN+rVV10", "program": "our DFT code", "energy_above_hull_meV_per_atom": 0, "magnetic_order": "antiferromagnetic"}, "run_times": {"this_property": ["Our DFT code, r²SCAN+rVV10 single point with Bader charges (14 atoms, 120 k-points, spin-polarised): 46 s on 16 vCPUs (Intel Xeon)."]}}